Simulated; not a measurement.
{"series": "Ions by the loss of MeCp from In(MeCp)Meₙ, in the gas", "what_changes": "the number of Me ligands, n", "about": "These values are gathered from the members' own records, and the series may have further members that aren't given here. A pair of members is compared in the methods that have both. The methods disagree on it if two put it in opposite orders, each by more than any stated margin, and it's otherwise too close to tell if one is within that margin. Signs are counted likewise. A percentage is null where the mean size is within the margin. Agreement between methods doesn't show that they're right.", "quantities": [{"quantity": "the threshold at 0 K of dissociative attachment, with the electron on what is lost, in eV", "methods_and_checks": ["A threshold is the least energy that an electron has to bring for the parts at rest, with no barrier or resonance calculated, and a negative one means that the step gives out energy. Single points in PySCF, in a triple-zeta basis with diffuse functions (quadruple zeta for CCSD(T)), on ωB97X-D3(BJ) structures, with a shared spin–orbit shift and, unless the value is vertical, zero-point energy. A member may never have been made. Each ion has the lowest form that any start reached. Other isomers weren't searched for, and may lie lower. Thresholds of attachment aren't checked against measurements."], "members": [{"member": "e⁻ + In(MeCp) → In + MeCp⁻", "ωB97M-V": 1.44, "PBE0-D3(BJ)": 1.45, "r²SCAN-D4": 1.48, "B2GP-PLYP-D3(BJ)": 1.57, "CCSD(T)": 1.49}, {"member": "e⁻ + In(MeCp)Me → InMe + MeCp⁻", "ωB97M-V": -0.52, "PBE0-D3(BJ)": -0.43, "r²SCAN-D4": -0.32, "B2GP-PLYP-D3(BJ)": -0.47, "CCSD(T)": -0.52}, {"member": "e⁻ + In(MeCp)Me2 → InMe2 + MeCp⁻", "ωB97M-V": 0.9, "PBE0-D3(BJ)": 0.88, "r²SCAN-D4": 0.83, "B2GP-PLYP-D3(BJ)": 0.97}], "agreement": {"margin": 0.05, "all methods": {"on_each_member's_sign": {"agree": 3, "disagree": 0}, "on_each_pair's_order": {"agree": 3, "disagree": 0}}, "PBE0-D3(BJ) against ωB97M-V": {"on_each_member's_sign": {"agree": 3, "disagree": 0}, "on_each_pair's_order": {"agree": 3, "disagree": 0}, "mean_difference": 0.0267, "mean_absolute_difference_as_percent_of_the_mean_size": 4.2, "mean_absolute_difference_in_changes_between_members_as_percent_of_their_mean_size": 5.6}, "r²SCAN-D4 against ωB97M-V": {"on_each_member's_sign": {"agree": 3, "disagree": 0}, "on_each_pair's_order": {"agree": 3, "disagree": 0}, "mean_difference": 0.0567, "mean_absolute_difference_as_percent_of_the_mean_size": 10.8, "mean_absolute_difference_in_changes_between_members_as_percent_of_their_mean_size": 13.8}, "B2GP-PLYP-D3(BJ) against ωB97M-V": {"on_each_member's_sign": {"agree": 3, "disagree": 0}, "on_each_pair's_order": {"agree": 3, "disagree": 0}, "mean_difference": 0.0833, "mean_absolute_difference_as_percent_of_the_mean_size": 8.7, "mean_absolute_difference_in_changes_between_members_as_percent_of_their_mean_size": 4.1}, "CCSD(T) against ωB97M-V": {"on_each_member's_sign": {"agree": 2, "disagree": 0}, "on_each_pair's_order": {"agree": 1, "disagree": 0}, "mean_difference": 0.025, "mean_absolute_difference_as_percent_of_the_mean_size": 2.6, "mean_absolute_difference_in_changes_between_members_as_percent_of_their_mean_size": 2.6}}}, {"quantity": "the threshold at 0 K of dissociative ionisation, in eV", "methods_and_checks": ["A threshold is the least energy that an electron has to bring for the parts at rest, with no barrier or resonance calculated, and a negative one means that the step gives out energy. Single points in PySCF, in a triple-zeta basis with diffuse functions (quadruple zeta for CCSD(T)), on ωB97X-D3(BJ) structures, with a shared spin–orbit shift and, unless the value is vertical, zero-point energy. A member may never have been made. Each ion has the lowest form that any start reached. Other isomers weren't searched for, and may lie lower. The check that follows covers only the members that are marked as within it. On 16 measured thresholds of dissociative ionisation (of halomethanes, three hydrides and three carbonyls), ωB97M-V is off by a mean of 0.25 eV (2.1%), which passes the limit of 3% that was set beforehand, as do its trends."], "members": [{"member": "e⁻ + In(MeCp) → In⁺ + MeCp + 2 e⁻", "ωB97M-V": 8.8, "PBE0-D3(BJ)": 8.82, "r²SCAN-D4": 8.89, "B2GP-PLYP-D3(BJ)": 8.96, "CCSD(T)": 8.9}, {"member": "e⁻ + In(MeCp)Me → InMe⁺ + MeCp + 2 e⁻", "ωB97M-V": 8.48, "PBE0-D3(BJ)": 8.41, "r²SCAN-D4": 8.44, "B2GP-PLYP-D3(BJ)": 8.51, "CCSD(T)": 8.55}, {"member": "e⁻ + In(MeCp)Me2 → InMe2⁺ + MeCp + 2 e⁻", "ωB97M-V": 8.32, "PBE0-D3(BJ)": 8.24, "r²SCAN-D4": 8.23, "B2GP-PLYP-D3(BJ)": 8.41}], "agreement": {"margin": 0.05, "all methods": {"on_each_member's_sign": {"agree": 3, "disagree": 0}, "on_each_pair's_order": {"agree": 3, "disagree": 0}}, "PBE0-D3(BJ) against ωB97M-V": {"on_each_member's_sign": {"agree": 3, "disagree": 0}, "on_each_pair's_order": {"agree": 3, "disagree": 0}, "mean_difference": -0.0433, "mean_absolute_difference_as_percent_of_the_mean_size": 0.7, "mean_absolute_difference_in_changes_between_members_as_percent_of_their_mean_size": 20.8}, "r²SCAN-D4 against ωB97M-V": {"on_each_member's_sign": {"agree": 3, "disagree": 0}, "on_each_pair's_order": {"agree": 3, "disagree": 0}, "mean_difference": -0.0133, "mean_absolute_difference_as_percent_of_the_mean_size": 0.9, "mean_absolute_difference_in_changes_between_members_as_percent_of_their_mean_size": 37.5}, "B2GP-PLYP-D3(BJ) against ωB97M-V": {"on_each_member's_sign": {"agree": 3, "disagree": 0}, "on_each_pair's_order": {"agree": 3, "disagree": 0}, "mean_difference": 0.0933, "mean_absolute_difference_as_percent_of_the_mean_size": 1.1, "mean_absolute_difference_in_changes_between_members_as_percent_of_their_mean_size": 27.1}, "CCSD(T) against ωB97M-V": {"on_each_member's_sign": {"agree": 2, "disagree": 0}, "on_each_pair's_order": {"agree": 1, "disagree": 0}, "mean_difference": 0.085, "mean_absolute_difference_as_percent_of_the_mean_size": 1.0, "mean_absolute_difference_in_changes_between_members_as_percent_of_their_mean_size": 9.4}}}, {"quantity": "the threshold at 0 K of dissociative attachment, with the electron on what remains, in eV", "methods_and_checks": ["A threshold is the least energy that an electron has to bring for the parts at rest, with no barrier or resonance calculated, and a negative one means that the step gives out energy. Single points in PySCF, in a triple-zeta basis with diffuse functions (quadruple zeta for CCSD(T)), on ωB97X-D3(BJ) structures, with a shared spin–orbit shift and, unless the value is vertical, zero-point energy. A member may never have been made. Each ion has the lowest form that any start reached. Other isomers weren't searched for, and may lie lower. Thresholds of attachment aren't checked against measurements."], "members": [{"member": "e⁻ + In(MeCp) → In⁻ + MeCp", "note": "One determinant may give only part of the spin–orbit lowering of the free In⁻, so thresholds that produce it may be too high.", "ωB97M-V": 2.8, "PBE0-D3(BJ)": 2.62, "r²SCAN-D4": 2.53, "B2GP-PLYP-D3(BJ)": 3.0, "CCSD(T)": 2.84}, {"member": "e⁻ + In(MeCp)Me → InMe⁻ + MeCp", "ωB97M-V": 0.97, "PBE0-D3(BJ)": 0.9, "r²SCAN-D4": 0.88, "B2GP-PLYP-D3(BJ)": 1.08, "CCSD(T)": 0.98}, {"member": "e⁻ + In(MeCp)Me2 → InMe2⁻ + MeCp", "ωB97M-V": 1.27, "PBE0-D3(BJ)": 1.27, "r²SCAN-D4": 1.16, "B2GP-PLYP-D3(BJ)": 1.39}], "agreement": {"margin": 0.05, "all methods": {"on_each_member's_sign": {"agree": 3, "disagree": 0}, "on_each_pair's_order": {"agree": 3, "disagree": 0}}, "PBE0-D3(BJ) against ωB97M-V": {"on_each_member's_sign": {"agree": 3, "disagree": 0}, "on_each_pair's_order": {"agree": 3, "disagree": 0}, "mean_difference": -0.0833, "mean_absolute_difference_as_percent_of_the_mean_size": 5.0, "mean_absolute_difference_in_changes_between_members_as_percent_of_their_mean_size": 9.8}, "r²SCAN-D4 against ωB97M-V": {"on_each_member's_sign": {"agree": 3, "disagree": 0}, "on_each_pair's_order": {"agree": 3, "disagree": 0}, "mean_difference": -0.157, "mean_absolute_difference_as_percent_of_the_mean_size": 9.3, "mean_absolute_difference_in_changes_between_members_as_percent_of_their_mean_size": 9.8}, "B2GP-PLYP-D3(BJ) against ωB97M-V": {"on_each_member's_sign": {"agree": 3, "disagree": 0}, "on_each_pair's_order": {"agree": 3, "disagree": 0}, "mean_difference": 0.143, "mean_absolute_difference_as_percent_of_the_mean_size": 8.5, "mean_absolute_difference_in_changes_between_members_as_percent_of_their_mean_size": 4.9}, "CCSD(T) against ωB97M-V": {"on_each_member's_sign": {"agree": 2, "disagree": 0}, "on_each_pair's_order": {"agree": 1, "disagree": 0}, "mean_difference": 0.025, "mean_absolute_difference_as_percent_of_the_mean_size": 1.3, "mean_absolute_difference_in_changes_between_members_as_percent_of_their_mean_size": 1.6}}}]}